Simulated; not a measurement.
{"step": "AlH3* → AlH2* + H*", "face": "θ-CuAl₂(101)", "about": "Part of a network of reactions for the thermal atomic layer deposition of CuAl2 on itself. The slab was cut from the crystal at rev-vdW-DF2's lattice (a = 6.044, c = 4.870 Å), and is 6.3 Å thick, with its lowest 42% of atoms held and Al and Cu outermost. In rev-vdW-DF2 its surface energy is 20% above that of the lowest face that was tried, (001), at chemical potentials midway between those of the film's equilibria with its two neighbouring solids. In rev-vdW-DF2's tests of this slab with Cl, CO and an adatom, a finer k-mesh than the energies' moved an energy of adsorption by up to 0.03 eV (2.5%), a wider cell (where the site was the same) by 0.01 eV (1.1%), and more held layers by 0.11 eV (10.4%), where the percentages are of those energies' mean size. By rev-vdW-DF2's static energies this ending would take up more Al even at the film's Al-poor limit, so a lone fragment here binds to a face that would probably be partly covered. The film is taken to be this form of the crystal, though it may grow in another, or be amorphous.", "method": "Plane-wave PAW DFT in our DFT code. rev-vdW-DF2 made the structures and vibrations, from starts that learned potentials proposed, and r²SCAN+rVV10, optB88-vdW and RPBE are single points on those structures. optB88-vdW is close kin to rev-vdW-DF2, so their agreement shows little, and RPBE has no dispersion, so it binds large fragments too weakly. A star marks what is adsorbed. Each fragment is alone in its cell on a clean face, where a film that grows is crowded and rough. Energies are electronic, with no zero-point energy unless they say so. The slab is Al48Cu24, with its lowest 30 atoms held, in a cell of 1.41 nm² by 22.5 Å, with a dipole correction. Its k-mesh is 2×2 shifted for structures and 3×3 shifted for energies, which are extrapolated from a Gaussian smearing of 0.2 eV. Each energy had a search for lower electronic states. rev-vdW-DF2's also tested for a magnet, and the other methods have spin only where it found one. Wavenumbers are with the slab held still, so by the reduced mass the stretch of a bond to one of its atoms is too low, by up to about half where that atom is much the lighter. Reactants and products are each at their lowest found, and apart, from runs that aren't among those timed here. Free molecules and solids were relaxed in rev-vdW-DF2 too, in cells and meshes of their own, and each method has one cutoff for them and the slab. Atoms count as bonded within 1.22 times the sum of their covalent radii plus 0.1 Å, and hollows of different stacking aren't told apart.", "search": "The learned potential PET-MAD began 18 scans and 40 guesses with the bonds half made, and refined the lowest, which it also tried at 24 other places. Another learned potential climbed from 32 copies of the lowest tops. DFT tried 2 of the lowest paths, and a lower one may exist. Moves between sites and conformers are taken to be faster than the step. One calculator jumped between all these structures, which is the likely cause of any warning on its trajectory's energy.", "known_errors": ["Against 15 barriers of small molecules on Ru, Rh, Ir and NiAl, derived from measurements (three are those of functionals that match molecular beams, one of them RPBE), the mean absolute error was 0.41 eV (46% of the mean size) in rev-vdW-DF2, 0.50 (55%) in r²SCAN+rVV10, 0.35 (39%) in optB88-vdW and 0.16 (18%) in RPBE. On average rev-vdW-DF2 put the 7 from the gas 0.56 eV (77%) too low, the 5 splittings on the surface 0.29 eV (31%) too low and the 3 recombinations 0.28 eV (22%) too high. In rev-vdW-DF2, 29 differences between them of over 0.2 eV (0.87 on average) were 58% off, and 86% had the right sign. So rev-vdW-DF2 missed our pass mark (0.2 eV and 25%, with differences under 50% off and 85% right in sign). RPBE met it. Trends between faces are barely tested. No measured case had a halogen, a precursor or a large ligand, or was on Mo or a silicide.", "In all 26 whole reactions that were checked against tabulated enthalpies (of metal halides, carbonyls and RuO₄), all four methods put the way from the gaseous precursor to the film too far uphill, by a mean 1.6 to 1.9 eV a molecule (47% to 57% of the mean size). Their spread doesn't show this error, and how it's shared among the steps is unknown.", "A random 162 steps were searched again on PET-MAD alone, about three times as hard and from another seed. In rev-vdW-DF2 its top was over 0.1 eV lower (about 14% of a typical barrier) in 24, and that much higher in 11. Only 10 of the lower ones were converged saddles that lead to the products, and those were at most 0.5 eV lower.", "As a test of the program alone, VASP made r²SCAN+rVV10 single points on the same structures for 1099 steps of smaller fragments without spin. Its barriers differed from our DFT code's by a mean 0.004 eV (0.6% of their mean size), and by at most 0.03."], "outcome": "The top is a saddle that was converged on DFT's forces, with a negative curvature along its mode. DFT relaxations from its two sides gave the structures before and after it. Those could stop at 0.05 eV/Å, so either may be a shelf and no true minimum.", "top_above_the_reactants_eV": {"rev-vdW-DF2": 0.2, "r²SCAN+rVV10": 0.14, "optB88-vdW": 0.25, "RPBE": 0.23, "range": "0.11 eV, 54% of their mean size (0.11 eV without RPBE)"}, "top_above_the_free_molecule_eV": {"rev-vdW-DF2": -1.39, "r²SCAN+rVV10": -1.68, "optB88-vdW": -1.3, "RPBE": -0.95, "range": "0.73 eV, 55% of their mean size (0.38 eV without RPBE)", "signs": "agree"}, "reaction_energy_eV": {"rev-vdW-DF2": -0.09, "r²SCAN+rVV10": -0.24, "optB88-vdW": -0.04, "RPBE": -0.12, "range": "0.20 eV, 163% of their mean size (0.20 eV without RPBE)", "signs": "agree"}, "rates": {"about": "By transition-state theory, at kT/h over the highest in free energy of the top and the two sides, with no tunnelling, diffusion or count of equivalent paths. Where two fragments meet, a constant is per site, and is to be multiplied by both coverages. The adsorbate's atoms vibrate harmonically on a rigid slab, with imaginary modes and those under 50 cm⁻¹ raised to that, which understates the entropy of what is loosely bound.", "°C": [200, 300, 400], "forward": {"rev-vdW-DF2_zero_point_change_to_the_top_eV": -0.05, "rev-vdW-DF2_prefactor_over_the_top_at_300_°C_per_s": "4.9e+12", "log10_rate_constant_per_s": {"rev-vdW-DF2": [11.0, 11.4, 11.6], "r²SCAN+rVV10": [11.8, 12.0, 12.1], "optB88-vdW": [10.6, 11.0, 11.3], "RPBE": [10.8, 11.2, 11.4], "range": [1.2, 1.0, 0.8], "range_without_RPBE": [1.2, 1.0, 0.8]}}, "backward": {"rev-vdW-DF2_zero_point_change_to_the_top_eV": -0.02, "rev-vdW-DF2_prefactor_over_the_top_at_300_°C_per_s": "2.2e+12", "log10_rate_constant_per_s": {"rev-vdW-DF2": [9.4, 9.9, 10.3], "r²SCAN+rVV10": [8.5, 9.2, 9.7], "optB88-vdW": [9.4, 10.0, 10.3], "RPBE": [8.9, 9.5, 9.9], "range": [0.9, 0.8, 0.6], "range_without_RPBE": [0.9, 0.8, 0.6]}}, "from_the_gas": {"about": "Of an ideal gas that is trapped at every collision, and then either leaves or takes this step, on 15 sites a nm².", "collisions_per_site_and_s_at_10_Pa": [15000.0, 13000.0, 12000.0], "log10_chance_per_collision": {"rev-vdW-DF2": [0.0, 0.0, 0.0], "r²SCAN+rVV10": [0.0, 0.0, 0.0], "optB88-vdW": [0.0, 0.0, 0.0], "RPBE": [0.0, 0.0, 0.0], "range": [0.0, 0.0, 0.0], "range_without_RPBE": [0.0, 0.0, 0.0]}}}, "in_rev-vdW-DF2": {"apart": {"AlH3*": "Al to 2 Al and 1 Cu; H to 1 Al (×2)", "AlH2*": "Al to 2 Al and 1 Cu; H to 1 Al", "H*": "H to 1 Al and 1 Cu"}, "along_the_path": {"before": {"eV_against_the_top_on_the_structures_mesh": -0.17, "parting_Al1–H4_Å": 1.75, "bonded": "Al to 2 Al and 1 Cu; H to 1 Al (×2)"}, "top": {"eV_against_the_top_on_the_structures_mesh": 0.0, "parting_Al1–H4_Å": 2.49, "bonded": "Al to 2 Al and 1 Cu; H to 1 Al; H to 1 Al and 1 Cu"}, "after": {"eV_against_the_top_on_the_structures_mesh": -0.01, "parting_Al1–H4_Å": 2.94, "bonded": "Al to 2 Al and 1 Cu; H to 1 Al; H to 1 Al and 1 Cu"}}, "at_the_top": {"bonds_to_the_slab_Å": {"Al1–Cu(s)": [2.38], "Al1–Al(s)": [2.87, 2.94], "H2–Al(s)": [1.79], "H4–Cu(s)": [1.72], "H4–Al(s)": [1.82]}, "own_bonds_Å": {"Al1–H2": 1.71, "Al1–H3": 1.59}, "bader_charge_e": -0.36, "bader_charges_e": {"Al1": 1.74, "H2": -0.82, "H3": -0.69, "H4": -0.59}, "work_function_eV": {"clean": 4.6, "with_it": 4.67}, "d_band_centre_of_the_bonded_atoms_when_clean_eV": -3.3, "largest_move_of_a_slab_atom_Å": 0.27, "wavenumbers_cm-1": "34i 146 254 370 397 437 604 774 834 1106 1511 1850", "structure_Å": "Al1 0.00 0.00 1.46; H2 -1.67 -0.24 1.19; H3 0.28 -0.29 3.00; H4 -0.39 -2.35 0.74; Al(s) 0.52 -1.77 -0.73; Cu(s) 1.51 0.54 -0.30; Al(s) 0.06 2.55 0.01; Al(s) -2.73 -1.01 -0.02; Cu(s) -1.46 -3.30 -0.21"}}, "notes": ["No barrier was sought between the gas and its adsorbed state."], "run_times": ["a search for a fragment's poses with the learned potential PET-MAD (76 atoms): 175 s on 16 vCPUs (Intel Xeon).", "a search for a step's saddles with the learned potential PET-MAD (76 atoms): 515 s on 16 vCPUs (AMD EPYC).", "rev-vdW-DF2 search for a saddle and its ends in our DFT code, with the learned potential PET-MAD choosing the steps (76 atoms): 461 s on 16 vCPUs (Intel Xeon).", "rev-vdW-DF2 relaxation of a slab in our DFT code (72 atoms): 53 s on 16 vCPUs (Intel Xeon).", "rev-vdW-DF2 single point on a slab in our DFT code, with a search for lower electronic states, 3 runs (72 to 76 atoms): 18 to 280 s each on 16 vCPUs (AMD EPYC, Intel Xeon).", "r²SCAN+rVV10 single point on a slab in our DFT code, with a search for lower electronic states, 2 runs (72 to 76 atoms): 113 to 152 s each on 16 vCPUs (AMD EPYC, Intel Xeon).", "optB88-vdW single point on a slab in our DFT code, with a search for lower electronic states, 2 runs (72 to 76 atoms): 28 to 69 s each on 16 vCPUs (AMD EPYC, Intel Xeon).", "RPBE single point on a slab in our DFT code, with a search for lower electronic states, 2 runs (72 to 76 atoms): 21 to 42 s each on 16 vCPUs (AMD EPYC).", "searches for saddles and their ends with a learned potential, and not DFT (76 atoms): 20 s on one shared H100.", "rev-vdW-DF2 force constants of an adsorbate by finite differences in our DFT code (76 atoms): 193 s on 16 vCPUs (AMD EPYC)."]}